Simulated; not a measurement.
{"formula": "CoNiAs", "space_group": "P4/nmm", "property": "band gap", "method": {"name": "HSE06, without phonons or spin–orbit coupling", "program": "dft", "known_error": "In our tests HSE06 closed several narrow gaps, of up to 0.3 eV, and an optical one of 0.75 eV. A zero can also be false where the real crystal has a lower symmetry."}, "notes": ["The run keeps the crystal's symmetry, so it could miss a gap that needs orbitals or charges to order.", "The remaining notes are on the crystal's structure and ground state.", "r²SCAN puts the magnetic metals Cr, Fe and Co too low in energy beside many of their compounds, so one that has been made can seem unstable, most of all where that element is among its competing phases.", "r²SCAN can give a metal moments that are too large, or that the real one lacks, and can choose the wrong order."], "caution": "The crystal's structure or ground state is in some doubt; see the notes after the results.", "structure": {"origin_choice": 2, "cell": {"a": 3.526, "c": 5.923}, "sites": [["Co", "2c", 0.25, 0.25, 0.3544], ["Ni", "2a", 0.75, 0.25, 0], ["As", "2c", 0.25, 0.25, 0.7356]], "relaxed_in": "r²SCAN", "starting_structure": "a calculated one from the Alexandria database"}, "values": {"band_gap_eV": 0.0}, "ground_state": {"method": "r²SCAN", "program": "dft", "energy_above_hull_meV_per_atom": 102, "band_gap_eV": 0.0, "magnetic_order": "antiferromagnetic"}, "notes_on_the_results": {"notes": ["The remaining notes are on the crystal's structure and ground state.", "Another structure of this formula, one from OQMD in space group P4/nmm too but with its atoms arranged differently, lies 30 meV per atom below the crystal.", "In its magnetic order, a distortion strains the crystal by up to 0.3%, which is averaged out in the structure that is given."]}, "run_times": {"this_property": ["HSE06 single point with band energies (12 atoms, 108 k-points, bands at 13 k-points, spin-polarised): 1.8 min on 16 vCPUs (AMD EPYC).", "HSE06 single point (12 atoms, 108 k-points, spin-polarised): 92 s on 16 vCPUs (Intel Xeon).", "Together these used 53 vCPU-minutes."]}}